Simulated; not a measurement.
{"series": "Ions by the loss of Cl from TaH₄₋ₙClₙ, in the gas", "what_changes": "the number of H ligands that Cl replaces, n", "about": "These values are gathered from the members' own records, and the series may have further members that aren't given here. A pair of members is compared in the methods that have both. The methods disagree on it if two put it in opposite orders, each by more than any stated margin, and it's otherwise too close to tell if one is within that margin. Signs are counted likewise. A percentage is null where the mean size is within the margin. Agreement between methods doesn't show that they're right.", "quantities": [{"quantity": "the threshold at 0 K of dissociative attachment, with the electron on what is lost, in eV", "methods_and_checks": ["A threshold is the least energy that an electron has to bring for the parts at rest, with no barrier or resonance calculated, and a negative one means that the step gives out energy. Single points in PySCF, in a triple-zeta basis with diffuse functions (quadruple zeta for CCSD(T)), on ωB97X-D3(BJ) structures, with a shared spin–orbit shift and, unless the value is vertical, zero-point energy. A member may never have been made. Each ion has the lowest form that any start reached. Other isomers weren't searched for, and may lie lower. Thresholds of attachment aren't checked against measurements."], "members": [{"member": "e⁻ + TaH2Cl2 → TaH2Cl + Cl⁻", "ωB97M-V": 1.45, "PBE0-D3(BJ)": 1.47, "r²SCAN-D4": 1.51, "B2GP-PLYP-D3(BJ)": 1.58, "CCSD(T)": 1.49}, {"member": "e⁻ + TaHCl3 → TaHCl2 + Cl⁻", "ωB97M-V": 1.01, "PBE0-D3(BJ)": 1.06, "r²SCAN-D4": 1.1, "B2GP-PLYP-D3(BJ)": 1.13, "CCSD(T)": 1.01}, {"member": "e⁻ + TaCl4 → TaCl3 + Cl⁻", "note": "The methods disagree on the spin of TaCl3: the triplet is lower in PBE0-D3(BJ), by up to 0.03 eV. The relaxed TaCl3 is taken as the singlet in every method. In ωB97M-V, TaCl3 is a mixture of spins (⟨S²⟩ is 0.43, against 0.00 for a pure singlet), and no energy is corrected for that.", "ωB97M-V": 0.68, "PBE0-D3(BJ)": 0.89, "r²SCAN-D4": 0.87, "B2GP-PLYP-D3(BJ)": 0.88, "CCSD(T)": 0.74}], "agreement": {"margin": 0.05, "all methods": {"on_each_member's_sign": {"agree": 3, "disagree": 0}, "on_each_pair's_order": {"agree": 3, "disagree": 0}}, "PBE0-D3(BJ) against ωB97M-V": {"on_each_member's_sign": {"agree": 3, "disagree": 0}, "on_each_pair's_order": {"agree": 3, "disagree": 0}, "mean_difference": 0.0933, "mean_absolute_difference_as_percent_of_the_mean_size": 8.9, "mean_absolute_difference_in_changes_between_members_as_percent_of_their_mean_size": 24.7}, "r²SCAN-D4 against ωB97M-V": {"on_each_member's_sign": {"agree": 3, "disagree": 0}, "on_each_pair's_order": {"agree": 3, "disagree": 0}, "mean_difference": 0.113, "mean_absolute_difference_as_percent_of_the_mean_size": 10.8, "mean_absolute_difference_in_changes_between_members_as_percent_of_their_mean_size": 16.9}, "B2GP-PLYP-D3(BJ) against ωB97M-V": {"on_each_member's_sign": {"agree": 3, "disagree": 0}, "on_each_pair's_order": {"agree": 3, "disagree": 0}, "mean_difference": 0.15, "mean_absolute_difference_as_percent_of_the_mean_size": 14.3, "mean_absolute_difference_in_changes_between_members_as_percent_of_their_mean_size": 10.4}, "CCSD(T) against ωB97M-V": {"on_each_member's_sign": {"agree": 3, "disagree": 0}, "on_each_pair's_order": {"agree": 3, "disagree": 0}, "mean_difference": 0.0333, "mean_absolute_difference_as_percent_of_the_mean_size": 3.2, "mean_absolute_difference_in_changes_between_members_as_percent_of_their_mean_size": 7.8}}}, {"quantity": "the threshold at 0 K of dissociative ionisation, in eV", "methods_and_checks": ["A threshold is the least energy that an electron has to bring for the parts at rest, with no barrier or resonance calculated, and a negative one means that the step gives out energy. Single points in PySCF, in a triple-zeta basis with diffuse functions (quadruple zeta for CCSD(T)), on ωB97X-D3(BJ) structures, with a shared spin–orbit shift and, unless the value is vertical, zero-point energy. A member may never have been made. Each ion has the lowest form that any start reached. Other isomers weren't searched for, and may lie lower. The check that follows covers only the members that are marked as within it. On 16 measured thresholds of dissociative ionisation (of halomethanes, three hydrides and three carbonyls), ωB97M-V is off by a mean of 0.25 eV (2.1%), which passes the limit of 3% that was set beforehand, as do its trends."], "members": [{"member": "e⁻ + TaH2Cl2 → TaH2Cl⁺ + Cl + 2 e⁻", "ωB97M-V": 12.79, "PBE0-D3(BJ)": 12.75, "r²SCAN-D4": 12.82, "B2GP-PLYP-D3(BJ)": 12.78, "CCSD(T)": 12.78}, {"member": "e⁻ + TaHCl3 → TaHCl2⁺ + Cl + 2 e⁻", "ωB97M-V": 12.43, "PBE0-D3(BJ)": 12.39, "r²SCAN-D4": 12.43, "B2GP-PLYP-D3(BJ)": 12.39, "CCSD(T)": 12.38}, {"member": "e⁻ + TaCl4 → TaCl3⁺ + Cl + 2 e⁻", "ωB97M-V": 11.96, "PBE0-D3(BJ)": 11.92, "r²SCAN-D4": 11.92, "B2GP-PLYP-D3(BJ)": 11.89, "CCSD(T)": 11.85}], "agreement": {"margin": 0.05, "all methods": {"on_each_member's_sign": {"agree": 3, "disagree": 0}, "on_each_pair's_order": {"agree": 3, "disagree": 0}}, "PBE0-D3(BJ) against ωB97M-V": {"on_each_member's_sign": {"agree": 3, "disagree": 0}, "on_each_pair's_order": {"agree": 3, "disagree": 0}, "mean_difference": -0.04, "mean_absolute_difference_as_percent_of_the_mean_size": 0.3, "mean_absolute_difference_in_changes_between_members_as_percent_of_their_mean_size": 0.0}, "r²SCAN-D4 against ωB97M-V": {"on_each_member's_sign": {"agree": 3, "disagree": 0}, "on_each_pair's_order": {"agree": 3, "disagree": 0}, "mean_difference": -0.00333, "mean_absolute_difference_as_percent_of_the_mean_size": 0.2, "mean_absolute_difference_in_changes_between_members_as_percent_of_their_mean_size": 8.4}, "B2GP-PLYP-D3(BJ) against ωB97M-V": {"on_each_member's_sign": {"agree": 3, "disagree": 0}, "on_each_pair's_order": {"agree": 3, "disagree": 0}, "mean_difference": -0.04, "mean_absolute_difference_as_percent_of_the_mean_size": 0.3, "mean_absolute_difference_in_changes_between_members_as_percent_of_their_mean_size": 7.2}, "CCSD(T) against ωB97M-V": {"on_each_member's_sign": {"agree": 3, "disagree": 0}, "on_each_pair's_order": {"agree": 3, "disagree": 0}, "mean_difference": -0.0567, "mean_absolute_difference_as_percent_of_the_mean_size": 0.5, "mean_absolute_difference_in_changes_between_members_as_percent_of_their_mean_size": 12.0}}}, {"quantity": "the threshold at 0 K of dissociative attachment, with the electron on what remains, in eV", "methods_and_checks": ["A threshold is the least energy that an electron has to bring for the parts at rest, with no barrier or resonance calculated, and a negative one means that the step gives out energy. Single points in PySCF, in a triple-zeta basis with diffuse functions (quadruple zeta for CCSD(T)), on ωB97X-D3(BJ) structures, with a shared spin–orbit shift and, unless the value is vertical, zero-point energy. A member may never have been made. Each ion has the lowest form that any start reached. Other isomers weren't searched for, and may lie lower. Thresholds of attachment aren't checked against measurements."], "members": [{"member": "e⁻ + TaH2Cl2 → TaH2Cl⁻ + Cl", "note": "The doublet of TaH2Cl⁻ lies too close to its quartet to be sure of its spin.", "ωB97M-V": 4.0, "PBE0-D3(BJ)": 3.89, "r²SCAN-D4": 3.99, "B2GP-PLYP-D3(BJ)": 4.13, "CCSD(T)": 3.97}, {"member": "e⁻ + TaHCl3 → TaHCl2⁻ + Cl", "note": "The doublet of TaHCl2⁻ lies too close to its quartet to be sure of its spin.", "ωB97M-V": 3.5, "PBE0-D3(BJ)": 3.44, "r²SCAN-D4": 3.58, "B2GP-PLYP-D3(BJ)": 3.63, "CCSD(T)": 3.46}, {"member": "e⁻ + TaCl4 → TaCl3⁻ + Cl", "note": "The doublet of TaCl3⁻ lies too close to its quartet to be sure of its spin.", "ωB97M-V": 3.0, "PBE0-D3(BJ)": 2.99, "r²SCAN-D4": 3.15, "B2GP-PLYP-D3(BJ)": 3.15, "CCSD(T)": 2.96}], "agreement": {"margin": 0.05, "all methods": {"on_each_member's_sign": {"agree": 3, "disagree": 0}, "on_each_pair's_order": {"agree": 3, "disagree": 0}}, "PBE0-D3(BJ) against ωB97M-V": {"on_each_member's_sign": {"agree": 3, "disagree": 0}, "on_each_pair's_order": {"agree": 3, "disagree": 0}, "mean_difference": -0.06, "mean_absolute_difference_as_percent_of_the_mean_size": 1.7, "mean_absolute_difference_in_changes_between_members_as_percent_of_their_mean_size": 10.0}, "r²SCAN-D4 against ωB97M-V": {"on_each_member's_sign": {"agree": 3, "disagree": 0}, "on_each_pair's_order": {"agree": 3, "disagree": 0}, "mean_difference": 0.0733, "mean_absolute_difference_as_percent_of_the_mean_size": 2.3, "mean_absolute_difference_in_changes_between_members_as_percent_of_their_mean_size": 16.0}, "B2GP-PLYP-D3(BJ) against ωB97M-V": {"on_each_member's_sign": {"agree": 3, "disagree": 0}, "on_each_pair's_order": {"agree": 3, "disagree": 0}, "mean_difference": 0.137, "mean_absolute_difference_as_percent_of_the_mean_size": 3.9, "mean_absolute_difference_in_changes_between_members_as_percent_of_their_mean_size": 2.0}, "CCSD(T) against ωB97M-V": {"on_each_member's_sign": {"agree": 3, "disagree": 0}, "on_each_pair's_order": {"agree": 3, "disagree": 0}, "mean_difference": -0.0367, "mean_absolute_difference_as_percent_of_the_mean_size": 1.0, "mean_absolute_difference_in_changes_between_members_as_percent_of_their_mean_size": 1.0}}}]}